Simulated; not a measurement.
{"formula": "C16H10CuF6N2O2", "space_group": "P-1", "property": "Bader charges", "method": {"name": "r²SCAN+rVV10, with Bader's analysis of the density", "program": "our DFT code", "known_error": "In our tests on over 100 crystals, our DFT code's and VASP's mean charges of an element differed by 0.01 e in the median, and by about 0.3 e at most, in perchlorates, where our DFT code's match a calculation with all the electrons."}, "notes": ["Sites are numbered by element in the order of the structure's list, and are given only where an element's atoms differ by 0.05 e or more.", "A Bader charge is not an oxidation state: in a salt it's usually smaller, and in an alloy it also counts how the atoms share the space.", "Our own script averages the atoms' charges, and gives any maximum of the density on a bond between two like atoms of a non-metal or metalloid to those atoms.", "The remaining notes are on the crystal's structure and ground state.", "Without a U, the gap in r²SCAN+rVV10 of a compound with moments on an open d shell can be several times too narrow.", "r²SCAN+rVV10 can choose the wrong magnetic order, or give one to a crystal that really has none."], "caution": "The crystal's structure or ground state is in some doubt; see the notes after the results.", "values": {"mean_charges_e": {"N": -1.3, "H": 0.08, "Cu": 1.17, "C": 0.44, "O": -1.2, "F": -0.68}, "charges_of_unlike_sites_e": {"H1": 0.07, "H2": 0.11, "H3": 0.09, "H4": 0.07, "H5": 0.09, "H6": 0.06, "H7": 0.09, "H8": 0.07, "H9": 0.11, "H10": 0.08, "C1": 1.84, "C2": -0.02, "C3": 0.5, "C4": 0.72, "C5": -0.02, "C6": 0.49, "C7": 0.0, "C8": 0.0, "C9": -0.01, "C10": 0.51, "C11": 0.76, "C12": -0.02, "C13": -0.01, "C14": 0.51, "C15": 1.84, "C16": -0.04}, "mean_basin_volumes_Å3": {"N": 12.5, "H": 6.1, "Cu": 10.9, "C": 9.4, "O": 13.1, "F": 15.0}}, "structure": {"cell": {"a": 7.983, "b": 9.527, "c": 10.819, "alpha": 87.24, "beta": 72.48, "gamma": 69.66}, "sites": [["N", "2i", 0.0992, 0.114, 0.2671], ["N", "2i", 0.3499, 0.8715, 0.5196], ["H", "2i", 0.0594, 0.1074, 0.9665], ["H", "2i", 0.0457, 0.7121, 0.5936], ["H", "2i", 0.1794, 0.6421, 0.9521], ["H", "2i", 0.2243, 0.5445, 0.728], ["H", "2i", 0.2624, 0.138, 0.7482], ["H", "2i", 0.297, 0.894, -0.0126], ["H", "2i", 0.3126, 0.3547, 0.2911], ["H", "2i", 0.3436, 0.4756, 0.4802], ["H", "2i", 0.4429, 0.6808, 0.401], ["H", "2i", 0.4868, 0.9117, 0.7768], ["Cu", "2i", 0.2145, 0.9879, 0.3961], ["C", "2i", 0.0301, 0.6748, 0.3133], ["C", "2i", 0.03, 0.1508, 0.0644], ["C", "2i", 0.0263, 0.7474, 0.6919], ["C", "2i", 0.0883, 0.1665, 0.6297], ["C", "2i", 0.1011, 0.7094, 0.8908], ["C", "2i", 0.1342, 0.0633, 0.1427], ["C", "2i", 0.1273, 0.6554, 0.7666], ["C", "2i", 0.2349, 0.0871, 0.6728], ["C", "2i", 0.2807, 0.925, 0.0863], ["C", "2i", 0.356, 0.9366, 0.6265], ["C", "2i", 0.406, 0.8371, 0.1447], ["C", "2i", 0.4087, 0.2922, 0.3431], ["C", "2i", 0.4254, 0.3596, 0.4479], ["C", "2i", 0.4547, 0.7264, 0.4863], ["C", "2i", 0.4365, 0.3021, 0.9301], ["C", "2i", 0.4812, 0.8556, 0.6942], ["O", "2i", 0.0338, 0.1267, 0.5396], ["O", "2i", 0.4114, 0.8529, 0.2606], ["F", "2i", 0.0228, 0.427, 0.6077], ["F", "2i", -0.0201, 0.3538, 0.8038], ["F", "2i", 0.2115, 0.6443, 0.3025], ["F", "2i", 0.2748, 0.3185, 0.9068], ["F", "2i", 0.4739, 0.4283, 0.8937], ["F", "2i", 0.4044, 0.2997, 0.0594]], "relaxed_in": "r²SCAN+rVV10", "starting_structure": "a measured one from the Crystallography Open Database"}, "ground_state": {"method": "r²SCAN+rVV10", "program": "our DFT code", "energy_above_hull_meV_per_atom": 305, "magnetic_order": "ferromagnetic", "kind_of_order_is_decided_in_this_method": false}, "notes_on_the_results": {"notes": ["The remaining notes are on the crystal's structure and ground state.", "The crystal's relaxation moved far from the starting structure.", "Its volume ends 9% smaller than in the measured structure from which it began. The calculation leaves out thermal and zero-point expansion.", "The magnetic order is undecided, since the lowest states are too close to rank with confidence."]}, "run_times": {"this_property": ["Our DFT code, r²SCAN+rVV10 single point with Bader charges (74 atoms, 60 k-points, spin-polarised): 3.6 min on 16 vCPUs (Intel Xeon)."]}}